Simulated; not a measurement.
{"formula": "LiSi2N3", "space_group": "Cmc2_1", "property": "refractive index and optical absorption", "method": {"name": "r²SCAN by independent particles, moved to HSE06's gap, without excitons, local fields, phonons or spin–orbit coupling", "program": "dft", "known_error": "In our tests on 54 crystals with direct gaps over 1.2 eV, it missed the refractive index measured below the gap by 3% on average, while Abbe numbers were about a quarter too high, and absorption near the edge was often only half the measured."}, "notes": ["The onsets share the error of HSE06's gap. In our tests on 19 crystals other than halides to which it gave over 6 eV, HSE06 missed the measured gap, mostly an edge of absorption, by 0.65 eV on average, and was usually too narrow.", "Coordinates of k are in the reciprocal axes of the conventional cell.", "The remaining notes are on the crystal's structure and ground state.", "The gap in r²SCAN is typically 20 to 30% too narrow, by our tests."], "values": {"refractive_index_at_long_wavelengths": 1.96, "electronic_permittivity": 3.84, "refractive_index_at_589_nm": 1.99, "refractive_index_at_589_nm_by_polarisation": {"along a": 2.0, "along b": 1.97, "along c": 2.0}, "birefringence_at_long_wavelengths": 0.026, "birefringence_at_589_nm": 0.029, "abbe_number": 51, "onset_of_direct_absorption_at_1_per_μm_eV": 6.97, "onset_above_band_gap_eV": 0.47, "onset_of_direct_absorption_at_10_per_μm_eV": 7.15, "direct_absorption_at_589_nm_per_μm": 0, "efficiency_of_an_ideal_solar_cell_0.5_μm_thick_by_direct_absorption_percent": 0.0}, "structure": {"cell": {"a": 9.206, "b": 5.286, "c": 4.778}, "sites": [["Li", "4a", 0, 0.159, 0], ["Si", "8b", 0.1658, 0.3366, 0.4875], ["N", "4a", 0, 0.2255, 0.5666], ["N", "8b", 0.1981, 0.3606, 0.126]], "relaxed_in": "r²SCAN", "starting_structure": "a calculated one from the Materials Project"}, "measured": ["The measured optical gap is 6.4 eV, the energy of exciton creation, at an unstated temperature, by diffuse reflectance, taken here to be of the form with space group Cmc2_1 (quoted by ten Kate et al., Journal of Materials Chemistry C, 2017).", "A measured optical gap includes the effect of vibrations, which usually narrow it, by as much as 1 eV in the widest gaps. The exciton's binding lowers it too, and only some calculations include that. It can lie above a calculated one where the gap is indirect or forbidden, or where it is read from a Tauc plot, which depends on the kind of transition that is assumed."], "ground_state": {"method": "r²SCAN", "program": "dft", "energy_above_hull_meV_per_atom": 0, "magnetic_order": "none"}, "notes_on_the_results": {"notes": ["Every transition is moved up by 0.78 eV, which makes the least direct gap 6.97 eV, as in HSE06. The band gap in HSE06 is 6.50 eV, and without phonons nothing is absorbed between the two.", "The transition across r²SCAN's least direct gap, at a point near k = (0.22, 0.44, 0.33), is weak: its Kane energy 2|p|²/m is 0.86 eV, as a mean over polarisations (0.09 along a, 0.93 along b and 1.6 along c). The first transition at that point whose mean Kane energy is 1 eV or more lies 0.65 eV higher.", "The polarisations' onsets lie close together: their spread, from where one reaches 1 per μm to where all do, is 0.06 eV.", "Up to 14 eV, the mean ε₂, smoothed, has peaks of 5.5 at 8.8 eV and 5.9 at 10.8 eV."]}, "run_times": {"this_property": ["HSE06 single point with band energies (12 atoms, 48 k-points, bands at 6 k-points): 10 s on 16 vCPUs (AMD EPYC).", "r²SCAN single point with independent-particle optics, 2 runs (12 atoms, 144 k-points): 9 s (1 k-point for the optics, 22 empty bands) and 2.0 min (31 empty bands) on 4 vCPUs (AMD EPYC).", "Together these used 11 vCPU-minutes."]}}